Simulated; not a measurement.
{"formula": "VO2", "space_group": "Pnma", "property": "lattice thermal conductivity", "of": {"temperature_K": 600}, "method": {"name": "the phonons' Boltzmann equation with three-phonon, four-phonon and isotope scattering but none by spins, and wave-like tunnelling between branches, on forces from r²SCAN+U", "program": "The DFT code, phono3py 4.13 and FourPhonon 1.3, with our own scripts for the force constants", "known_error": "In our test of r²SCAN near 300 K on 7 crystals with such strongly damped phonons, it was typically a factor of 1.4 from the measured value, and mostly too low. None of those was a metal or a magnet, or held hydrogen."}, "notes": ["The conductivity is a mean over directions, for the perfect lattice as it is at 0 K, whether or not that survives to this temperature.", "The force constants were fitted to the forces in 118 randomly displaced supercells, with Born charges found by perturbation theory with PBEsol+U, on the crystal as relaxed in that, with a U of 2.4 eV on V.", "The forces are those of the ferromagnetic state that was calculated, at 0 K. Heat that the spins carry is left out, and so is their scattering of phonons. That scattering would lower the lattice's part, above all where the spins are disordered. In our test at 300 K, MnF₂, MnO and MnTe, and NiO and Fe₂O₃ with a U, came out at 0.7 to 1.4 times their measured conductivities, but Cr₂O₃ at 3.4 times.", "The strongest bonds set the cubic forces' share, which says little of a loosely held atom.", "The carriers' medians are weighted by the heat that each mode carries, and that of the free path needn't be the product of the other two. These medians follow whichever modes still carry the heat, so more scattering can raise them.", "The carriers' speed along a direction is only its part that way, and the figures that name no direction are of the mean.", "Branches are counted from the lowest at each wavevector.", "The phonons' mesh has 675 wavevectors, and a listed mode's share of the heat is that of all its equivalent wavevectors together. The modes nearest Γ also stand for the longer waves that the mesh misses, so their shares, and those of the lowest frequencies, depend on the mesh.", "Tunnelling between branches is in the conductivity, and is left out of the shares of the heat and of the medians.", "An element's sites are numbered in the order in which the structure lists them.", "The heat capacity and the diffusivity too are the vibrations' alone.", "Wavevectors q are in the reciprocal axes of the conventional cell.", "The remaining notes are on the crystal's structure and ground state.", "A real form can lie above another if it is made at high pressure or temperature. DFT can also misrank two forms, as r²SCAN puts rutile above anatase, and hcp Co above bcc.", "r²SCAN+U can choose the wrong magnetic order, or give one to a crystal that really has none.", "A U can give moments to a compound with one d electron that really has none, as it does the metal SrVO₃, and VO₂, whose ions really pair."], "caution": "Some of these results are doubtful; see the notes after them.", "values": {"conductivity_W_per_m_K": 5.7, "conductivity_by_axis_W_per_m_K": {"a": 5.3, "b": 8.4, "c": 3.6}, "isotopically_pure_conductivity_W_per_m_K": 5.7, "conductivity_in_100_nm_grains_W_per_m_K": 4.5, "conductivity_by_axis_within_one_100_nm_grain_W_per_m_K": {"a": 4.0, "b": 7.0, "c": 2.5}, "frequency_below_which_heat_is_carried_in_100_nm_grains_cm-1": {"50%": 112, "90%": 301}, "percent_of_heat_by_the_lowest_three_branches_in_100_nm_grains": 47, "lattice_thermal_diffusivity_mm2_per_s": 1.6, "isochoric_heat_capacity_MJ_per_m3_K": 3.52, "heat_carriers": {"median_free_path_nm": 15, "median_speed_km_per_s": 3.6, "median_lifetime_ps": 3.3, "percent_of_heat_capacity_that_carries_half_the_heat": 0.75}, "heat_carriers_along_the_best_direction": {"median_speed_km_per_s": 3.2, "median_lifetime_ps": 1.7, "percent_of_heat_capacity_that_carries_half_the_heat": 1.0}, "heat_carriers_along_the_worst_direction": {"median_speed_km_per_s": 2.7, "median_lifetime_ps": 7.2, "percent_of_heat_capacity_that_carries_half_the_heat": 0.19}, "frequency_below_which_heat_is_carried_cm-1": {"50%": 87, "90%": 266}, "percent_of_heat_by_frequency_cm-1": {"0 to 50": 27, "50 to 100": 28, "100 to 150": 17, "150 to 200": 10, "200 to 250": 5, "250 to 300": 5, "300 to 350": 2, "350 to 400": 1, "over 400": 4}, "percent_of_heat_by_branch": {"1": 25, "2": 18, "3": 12, "4": 18, "5": 8, "6": 2, "7 to 36": 18}, "modes_that_carry_the_most_heat": [{"branch": 1, "at": "q = (1/5, 0, 1/9)", "equivalent_wavevectors": 4, "frequency_cm-1": 32, "speed_km_per_s": 3.1, "lifetime_ps": 64, "percent_of_heat": 3.8}, {"branch": 3, "at": "q = (0, 0, 1/9)", "equivalent_wavevectors": 2, "frequency_cm-1": 44, "speed_km_per_s": 5.5, "lifetime_ps": 27, "percent_of_heat": 3.0}, {"branch": 1, "at": "q = (1/5, 1/15, 1/9)", "equivalent_wavevectors": 8, "frequency_cm-1": 45, "speed_km_per_s": 3.6, "lifetime_ps": 18, "percent_of_heat": 2.6}, {"branch": 4, "at": "q = (1/5, 0, 0)", "equivalent_wavevectors": 2, "frequency_cm-1": 63, "speed_km_per_s": 8.4, "lifetime_ps": 11, "percent_of_heat": 2.5}, {"branch": 1, "at": "q = (0, 1/15, 1/9)", "equivalent_wavevectors": 4, "frequency_cm-1": 42, "speed_km_per_s": 3.8, "lifetime_ps": 26, "percent_of_heat": 2.3}, {"branch": 4, "at": "q = (1/5, 1/15, 1/9)", "equivalent_wavevectors": 8, "frequency_cm-1": 105, "speed_km_per_s": 8.1, "lifetime_ps": 3.2, "percent_of_heat": 2.3}, {"branch": 1, "at": "q = (0, 1/15, 0)", "equivalent_wavevectors": 2, "frequency_cm-1": 28, "speed_km_per_s": 3.8, "lifetime_ps": 46, "percent_of_heat": 2.3}, {"branch": 4, "at": "q = (0, 1/15, 1/9)", "equivalent_wavevectors": 4, "frequency_cm-1": 79, "speed_km_per_s": 7.5, "lifetime_ps": 6.4, "percent_of_heat": 2.2}], "heat_capacity_weighted_anharmonic_linewidth_percent_of_frequency": 5.6, "cubic_forces_at_classical_thermal_displacements_percent_of_harmonic": 20, "four_phonon_percent_of_heat_carrying_phonons_scattering": 10, "tunnelling_percent_of_conductivity": 12}, "structure": {"cell": {"a": 9.178, "b": 3.014, "c": 4.659}, "sites": [["V", "4c", 0.1357, 0.25, 0.0287], ["O", "4c", 0.2747, 0.25, 0.714], ["O", "4c", 0.4623, 0.25, 0.3032]], "relaxed_in": "r²SCAN+U (U = 1 eV on V)", "starting_structure": "a calculated one from the Alexandria database"}, "ground_state": {"method": "r²SCAN+U", "program": "dft", "energy_above_hull_meV_per_atom": 55, "magnetic_order": "ferromagnetic"}, "notes_on_the_results": {"notes": ["The conductivity would be 11% higher without four-phonon scattering, and unchanged in the relaxation-time approximation.", "Our own correction for the longest sound waves, which phono3py's mesh samples poorly, gives 13% of the conductivity.", "The grains' walls are taken to scatter every phonon. The conductivity in grains includes 0.70 W/(m K) of tunnelling, which was calculated again with the walls' scattering added to the modes' widths. The values by axis within one grain include tunnelling.", "Tunnelling isn't calculated again for the mean values without four-phonon scattering and with one isotope of each element, but is held at 0.70 W/(m K).", "By the fitted force constants, the lowest optical mode at Γ is 58 cm⁻¹, moving the atoms mostly along c, with 54% of its kinetic energy on V and 46% on O (39% on O1); and the lowest mode of the waves that double the cell, at q = (1/2, 0, 0), is 52 cm⁻¹, moving the atoms mostly along c, with 59% of its kinetic energy on V and 41% on O (28% on O1 and 13% on O2). A mode can be low because its atoms are heavy, so these shares needn't show which atom is held most loosely.", "At 600 K its phonons are strongly damped. Heat then also shifts their frequencies, which is left out, and can change the value by a third or more.", "A separate calculation of its harmonic spectrum, by frozen waves, found no imaginary mode at its own wavevectors.", "The remaining notes are on the crystal's structure and ground state.", "The crystal lies 55 meV per atom above another structure of this formula, one from our own calculations in space group P2_1/c.", "Another structure of this formula, a measured one (COD 3000344) in space group P2_1/c, lies 46 meV per atom below the crystal."]}, "run_times": {"this_property": ["Drawing of randomly displaced supercells: 2 s on 4 vCPUs (Intel Xeon).", "r²SCAN+U single point, 122 runs (spin-polarised): from 15 s (36 atoms, 16 k-points) to 76 s (60 atoms, 16 k-points) on 16 vCPUs (AMD EPYC), summing to 64 min.", "PBEsol+U single point, 6 runs (12 atoms, spin-polarised): from 5 s (36 k-points, light settings) to 21 s (288 k-points) on 4 vCPUs (AMD EPYC), summing to 65 s.", "PBEsol+U search for the lowest filling of the orbitals, 2 runs (12 atoms, 30 k-points, spin-polarised, light settings): 3 to 22 s each on 4 vCPUs (AMD EPYC).", "PBEsol+U relaxation (12 atoms, 168 k-points, spin-polarised, 7 steps): 14 s on 16 vCPUs (AMD EPYC).", "PBEsol+U single point with band energies (12 atoms, 288 k-points, bands at 180 k-points, spin-polarised): 11 s on 16 vCPUs (AMD EPYC).", "PBEsol+U single point with band energies, 2 runs (12 atoms, 288 k-points, spin-polarised): 18 s (bands at 15 k-points) and 23 s (bands at 44 k-points) on 4 vCPUs (AMD EPYC).", "PBEsol+U DFPT permittivity and Born charges with their ground state (12 atoms, 180 k-points, further k-points of its own for the field's response, spin-polarised): 31 s on 16 vCPUs (AMD EPYC).", "phono3py and FourPhonon, phonon Boltzmann transport with three-phonon scattering and randomly sampled four-phonon processes, after a fit of force constants to given forces (12 atoms, 675 three-phonon q-points): 3.9 min on 16 vCPUs (AMD EPYC).", "Together these used 18 vCPU-hours."]}}